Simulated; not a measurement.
{"formula": "VMn2CoIr2Ga2", "space_group": "P-4m2", "property": "relaxed structure and formation energy", "method": {"name": "r²SCAN", "program": "dft", "known_error": "On magnetic metals in our tests, it missed measured formation enthalpies by 0.08 eV per atom and volumes by 2% on average. Its competing phases and elements may have used any of our builds. Put on one zero, their energies agreed within 0.13 meV per atom in nine of ten, but about one magnetic run in fifty ended in another state."}, "notes": ["A learned potential took the relaxation's first steps, and DFT finished it. No distortion of lower symmetry was looked for, except any that an order of spins or orbitals brings, so the crystal may be unstable against one.", "The values with spin–orbit coupling rest on a further run, with no atom moved and the spins started along c. All the others leave it out.", "The hull is built from a list of measured and predicted phases of these elements, in the same method. Most of those were relaxed by a learned potential and then loosely by DFT, which in a few left the potential's cell as it was.", "In our tests the cohesive energies of 22 transition metals missed by 0.4 eV per atom on average, and a compound carries its elements' errors in proportion.", "The states at the Fermi level are averaged over about 0.1 eV.", "A label such as Ir1 counts that element's sites, in the structure's order.", "Our list of phases has no other structure of this formula, so none was compared.", "r²SCAN puts the magnetic metals Cr, Fe and Co too low in energy beside many of their compounds, so one that has been made can seem unstable, most of all where that element is among its competing phases. In our tests, the formation energies of CoSb, Co₂P, Zr₂Co, HfCo₂, FeGe, FeSi and Cr₃Si lay about 0.1 to 0.2 eV per atom above measured ones, but those of Pt's alloys with Cr or Fe (CrPt₃, FePt, FePt₃ and Fe₃Pt) lay about as far below.", "r²SCAN can give a metal moments that are too large, or that the real one lacks, and can choose the wrong order."], "structure": {"cell": {"a": 4.217, "c": 6.021}, "sites": [["V", "1a", 0, 0, 0], ["Mn", "2g", 0, 0.5, 0.2522], ["Co", "1c", 0.5, 0.5, 0.5], ["Ir", "1b", 0.5, 0.5, 0], ["Ir", "1d", 0, 0, 0.5], ["Ga", "2g", 0, 0.5, 0.734]], "relaxed_in": "r²SCAN", "before_relaxation": {"source": "a calculated one from the Open Quantum Materials Database", "space_group": "P-4m2", "cell": {"a": 4.215, "c": 6.029}, "sites": [["V", "1a", 0, 0, 0], ["Mn", "2g", 0, 0.5, 0.2481], ["Co", "1c", 0.5, 0.5, 0.5], ["Ir", "1b", 0.5, 0.5, 0], ["Ir", "1d", 0, 0, 0.5], ["Ga", "2g", 0, 0.5, 0.7351]]}}, "values": {"formation_energy_eV_per_atom": -0.448, "energy_above_hull_meV_per_atom": 0, "cohesive_energy_eV_per_atom": 4.92, "band_gap_eV": 0.0, "states_at_fermi_level_per_eV_per_atom": 0.44, "unenhanced_sommerfeld_coefficient_mJ_per_K2_per_mol_of_atoms": 1.03, "density_g_per_cm3": 11.53, "volume_Å3_per_atom": 13.38, "magnetic_order": "ferrimagnetic", "kind_of_order_is_decided_in_this_method": true, "net_moment_μB_per_formula_unit": 5.0, "formation_energy_with_spin_orbit_eV_per_atom": -0.441, "band_gap_with_spin_orbit_eV": 0.0, "states_at_fermi_level_with_spin_orbit_per_eV_per_atom": 0.45, "dimensions_of_bonding": 3, "is_polar": false, "nearest_neighbours_Å": {"Co–Ga": 2.54, "Ir–Ga": 2.54, "Mn–Co": 2.58, "Mn–Ir": 2.58, "V–Mn": 2.6}, "neighbours": {"V": "4 Mn at 2.60 Å, 4 Ga at 2.65 Å and 6 Ir (4 at 2.98 and 2 at 3.01 Å)", "Mn": "2 Co at 2.58 Å, 4 Ir (2 at 2.58 and 2 at 2.60 Å), 2 V at 2.60 Å and 5 Ga (1 at 2.90 and 4 at 2.98 Å)", "Co": "4 Ga at 2.54 Å, 4 Mn at 2.58 Å and 6 Ir (4 at 2.98 and 2 at 3.01 Å)", "Ir1": "4 Mn at 2.60 Å, 4 Ga at 2.65 Å, 4 V at 2.98 Å and 2 Co at 3.01 Å", "Ir2": "4 Ga at 2.54 Å, 4 Mn at 2.58 Å, 4 Co at 2.98 Å and 2 V at 3.01 Å", "Ga": "2 Co at 2.54 Å, 4 Ir (2 at 2.54 and 2 at 2.65 Å), 2 V at 2.65 Å and 5 Mn (1 at 2.90 and 4 at 2.98 Å)"}, "lowest_mixture_of_other_formulas": [{"formula": "MnCoIrGa", "space_group": "F-43m", "share_of_atoms": 0.407, "formation_energy_eV_per_atom": -0.406, "structure_is_from": "OQMD"}, {"formula": "MnIr2Ga4", "space_group": "R-3m", "share_of_atoms": 0.259, "formation_energy_eV_per_atom": -0.496, "structure_is_by_analogy": true}, {"formula": "V3Ir", "space_group": "Pm-3n", "share_of_atoms": 0.167, "formation_energy_eV_per_atom": -0.563, "structure_is_from": "the Materials Project"}, {"formula": "Mn2Ir", "space_group": "Cmcm", "share_of_atoms": 0.097, "formation_energy_eV_per_atom": -0.408, "structure_is_from": "Alexandria"}, {"formula": "Mn2Co", "space_group": "I4/mmm", "share_of_atoms": 0.069, "formation_energy_eV_per_atom": -0.227, "structure_is_from": "our own calculations"}], "energy_above_that_mixture_meV_per_atom": -4}, "notes_on_the_results": {"notes": ["The formation energy is relative to bcc V, antiferromagnetic δ-Mn (lower in r²SCAN than its usual form), ferromagnetic fcc Co (lower in r²SCAN than its usual form), fcc Ir and α-Ga."]}, "run_times": {"relaxation_and_ground_state": ["The learned potential PET-OMat, first guess at the structure, which DFT may not use (8 atoms): 10 s on 4 vCPUs (AMD EPYC).", "r²SCAN single point, 12 runs (8 atoms, spin-polarised): from 11 s (294 k-points, light settings) to 57 s (810 k-points) on 4 vCPUs (AMD EPYC), summing to 4.7 min.", "r²SCAN single point, 5 runs (16 atoms, spin-polarised, light settings): from 11 s (144 k-points) to 30 s (147 k-points) on 16 vCPUs (AMD EPYC), summing to 89 s.", "r²SCAN relaxation, 4 runs (spin-polarised): from 15 s (8 atoms, 392 k-points, 5 steps) to 72 s (16 atoms, 192 k-points, 6 steps) on 16 vCPUs (AMD EPYC), summing to 2.0 min.", "r²SCAN single point with band energies (8 atoms, 810 k-points, bands at 207 k-points, spin-polarised): 26 s on 16 vCPUs (AMD EPYC).", "r²SCAN single point with density of states (8 atoms, 245 k-points, 1,960-point k-mesh for the density of states, spin-polarised): 16 s on 16 vCPUs (AMD EPYC).", "r²SCAN+SOC single point with density of states (8 atoms, 245 k-points, 1,960-point k-mesh for the density of states): 36 s on 16 vCPUs (AMD EPYC).", "Together these used 96 vCPU-minutes."]}}